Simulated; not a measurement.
{"series": "A free film of a compound in the phase monoclinic (P2₁/c) with (001) faces, 6 layers of cations thick, in a 1×2 cell, at its crystal's own lattice, bare", "what_changes": "the compound", "about": "These values are gathered from the members' own records, and the series may have further members that aren't given here. A pair of members is compared in the methods that have both. The methods disagree on it if two put it in opposite orders, each by more than any stated margin, and it's otherwise too close to tell if one is within that margin. Signs are counted likewise. A percentage is null where the mean size is within the margin. Agreement between methods doesn't show that they're right.", "quantities": [{"quantity": "the mean surface energy of its two faces, in J/m²", "methods_and_checks": ["Single points, in VASP unless another code is named, on r²SCAN+rVV10 structures that the learned potential PET-MAD searched, at 0 K with static nuclei. One-shot HSE06 is HSE06's energy and levels on r²SCAN+rVV10's orbitals, without self-consistency. r²SCAN+rVV10's bare surface energies, as means over Wulff shapes, against 17 measured on oxides, nearly all by calorimetry on powders: 28% off on average (our mark is 25%), and 7 are too large in size; the changes between them are 79% off (mark 50%), and 37 of 49 go the right way. This missed our marks. The measurements disagree too: monoclinic ZrO2 has 3.45 J/m² by its heat of solution (Radha et al., 2009), and 1.93 by that of adsorbing water (Drazin and Castro, 2015). r²SCAN+rVV10's shifts of the outer atoms, against 18 from diffraction on TiO2, Al2O3, MgO and ZnO: 64% off on average (our mark is 40%), and 12 are too large in size; 16 of 18 have the right sign. This missed our marks. A search with twice the effort, from another seed, found a lower form, by over 0.02 J/m², in 0 of 40 bare films that keep their phase. The largest gain was 0.00 J/m², or 0% of their mean surface energy. The records give the forms so found, but a film with no such start may have missed as much."], "members": [{"member": "HfO2", "r²SCAN+rVV10": 1.955, "r²SCAN": 1.685, "PBEsol": 1.592, "LDA": 1.87, "one-shot HSE06": 1.507, "HSE06": 1.502}, {"member": "ZrO2", "r²SCAN+rVV10": 1.756, "r²SCAN": 1.507, "PBEsol": 1.432, "LDA": 1.711, "one-shot HSE06": 1.363, "HSE06": 1.363}, {"member": "Hf0.5Zr0.5O2", "r²SCAN+rVV10": 1.845, "r²SCAN": 1.586, "PBEsol": 1.505, "LDA": 1.783, "one-shot HSE06": 1.426, "HSE06": 1.423}], "agreement": {"margin": 0.02, "all methods": {"on_each_member's_sign": {"agree": 3, "disagree": 0}, "on_each_pair's_order": {"agree": 3, "disagree": 0}}, "r²SCAN against r²SCAN+rVV10": {"on_each_member's_sign": {"agree": 3, "disagree": 0}, "on_each_pair's_order": {"agree": 3, "disagree": 0}, "mean_difference": -0.259, "mean_absolute_difference_as_percent_of_the_mean_size": 14.0, "mean_absolute_difference_in_changes_between_members_as_percent_of_their_mean_size": 10.6}, "PBEsol against r²SCAN+rVV10": {"on_each_member's_sign": {"agree": 3, "disagree": 0}, "on_each_pair's_order": {"agree": 3, "disagree": 0}, "mean_difference": -0.342, "mean_absolute_difference_as_percent_of_the_mean_size": 18.5, "mean_absolute_difference_in_changes_between_members_as_percent_of_their_mean_size": 19.6}, "LDA against r²SCAN+rVV10": {"on_each_member's_sign": {"agree": 3, "disagree": 0}, "on_each_pair's_order": {"agree": 3, "disagree": 0}, "mean_difference": -0.064, "mean_absolute_difference_as_percent_of_the_mean_size": 3.5, "mean_absolute_difference_in_changes_between_members_as_percent_of_their_mean_size": 20.1}, "one-shot HSE06 against r²SCAN+rVV10": {"on_each_member's_sign": {"agree": 3, "disagree": 0}, "on_each_pair's_order": {"agree": 3, "disagree": 0}, "mean_difference": -0.42, "mean_absolute_difference_as_percent_of_the_mean_size": 22.7, "mean_absolute_difference_in_changes_between_members_as_percent_of_their_mean_size": 27.6}, "HSE06 against r²SCAN+rVV10": {"on_each_member's_sign": {"agree": 3, "disagree": 0}, "on_each_pair's_order": {"agree": 3, "disagree": 0}, "mean_difference": -0.423, "mean_absolute_difference_as_percent_of_the_mean_size": 22.8, "mean_absolute_difference_in_changes_between_members_as_percent_of_their_mean_size": 30.2}}}, {"quantity": "the film's energy over the compound's usual crystal, in meV per cation", "methods_and_checks": ["Single points, in VASP unless another code is named, on r²SCAN+rVV10 structures that the learned potential PET-MAD searched, at 0 K with static nuclei. One-shot HSE06 is HSE06's energy and levels on r²SCAN+rVV10's orbitals, without self-consistency. r²SCAN+rVV10's bare surface energies, as means over Wulff shapes, against 17 measured on oxides, nearly all by calorimetry on powders: 28% off on average (our mark is 25%), and 7 are too large in size; the changes between them are 79% off (mark 50%), and 37 of 49 go the right way. This missed our marks. The measurements disagree too: monoclinic ZrO2 has 3.45 J/m² by its heat of solution (Radha et al., 2009), and 1.93 by that of adsorbing water (Drazin and Castro, 2015). r²SCAN+rVV10's shifts of the outer atoms, against 18 from diffraction on TiO2, Al2O3, MgO and ZnO: 64% off on average (our mark is 40%), and 12 are too large in size; 16 of 18 have the right sign. This missed our marks. A search with twice the effort, from another seed, found a lower form, by over 0.02 J/m², in 0 of 40 bare films that keep their phase. The largest gain was 0.00 J/m², or 0% of their mean surface energy. The records give the forms so found, but a film with no such start may have missed as much."], "members": [{"member": "HfO2", "r²SCAN+rVV10": 536.1, "r²SCAN": 462.2, "PBEsol": 436.7, "LDA": 512.7, "one-shot HSE06": 413.3, "HSE06": 411.9}, {"member": "ZrO2", "r²SCAN+rVV10": 490.4, "r²SCAN": 420.8, "PBEsol": 400.0, "LDA": 477.9, "one-shot HSE06": 380.7, "HSE06": 380.7}, {"member": "Hf0.5Zr0.5O2", "r²SCAN+rVV10": 511.1, "r²SCAN": 439.2, "PBEsol": 416.5, "LDA": 493.6, "one-shot HSE06": 394.7, "HSE06": 394.0}], "agreement": {"margin": 3.0, "all methods": {"on_each_member's_sign": {"agree": 3, "disagree": 0}, "on_each_pair's_order": {"agree": 3, "disagree": 0}}, "r²SCAN against r²SCAN+rVV10": {"on_each_member's_sign": {"agree": 3, "disagree": 0}, "on_each_pair's_order": {"agree": 3, "disagree": 0}, "mean_difference": -71.8, "mean_absolute_difference_as_percent_of_the_mean_size": 14.0, "mean_absolute_difference_in_changes_between_members_as_percent_of_their_mean_size": 9.4}, "PBEsol against r²SCAN+rVV10": {"on_each_member's_sign": {"agree": 3, "disagree": 0}, "on_each_pair's_order": {"agree": 3, "disagree": 0}, "mean_difference": -94.8, "mean_absolute_difference_as_percent_of_the_mean_size": 18.5, "mean_absolute_difference_in_changes_between_members_as_percent_of_their_mean_size": 19.7}, "LDA against r²SCAN+rVV10": {"on_each_member's_sign": {"agree": 3, "disagree": 0}, "on_each_pair's_order": {"agree": 3, "disagree": 0}, "mean_difference": -17.8, "mean_absolute_difference_as_percent_of_the_mean_size": 3.5, "mean_absolute_difference_in_changes_between_members_as_percent_of_their_mean_size": 23.9}, "one-shot HSE06 against r²SCAN+rVV10": {"on_each_member's_sign": {"agree": 3, "disagree": 0}, "on_each_pair's_order": {"agree": 3, "disagree": 0}, "mean_difference": -116.0, "mean_absolute_difference_as_percent_of_the_mean_size": 22.7, "mean_absolute_difference_in_changes_between_members_as_percent_of_their_mean_size": 28.7}, "HSE06 against r²SCAN+rVV10": {"on_each_member's_sign": {"agree": 3, "disagree": 0}, "on_each_pair's_order": {"agree": 3, "disagree": 0}, "mean_difference": -117.0, "mean_absolute_difference_as_percent_of_the_mean_size": 22.8, "mean_absolute_difference_in_changes_between_members_as_percent_of_their_mean_size": 31.7}}}, {"quantity": "the film's gap, in eV", "methods_and_checks": ["Single points, in VASP unless another code is named, on r²SCAN+rVV10 structures that the learned potential PET-MAD searched, at 0 K with static nuclei. One-shot HSE06 is HSE06's energy and levels on r²SCAN+rVV10's orbitals, without self-consistency. The crystals' ionisation energies in HSE06, one-shot or self-consistent, against 9 from photoemission on oxides and GaN: 7% off on average (our mark is 10%), and 3 are too large in size; the changes between them are 71% off (mark 50%), and 24 of 27 go the right way. This missed our marks. A search with twice the effort, from another seed, found a lower form, by over 0.02 J/m², in 0 of 40 bare films that keep their phase. The largest gain was 0.00 J/m², or 0% of their mean surface energy. The records give the forms so found, but a film with no such start may have missed as much. One-shot gaps are wider than self-consistent ones by 10% in TiO2, 32% in CeO2, and within 5% of them in our other compounds that had both."], "members": [{"member": "HfO2", "r²SCAN+rVV10": 4.65, "one-shot HSE06": 5.88, "HSE06": 5.76}, {"member": "ZrO2", "r²SCAN+rVV10": 4.33, "one-shot HSE06": 5.52, "HSE06": 5.42}, {"member": "Hf0.5Zr0.5O2", "r²SCAN+rVV10": 4.41, "one-shot HSE06": 5.63, "HSE06": 5.52}], "agreement": {"margin": 0.05, "all methods": {"on_each_member's_sign": {"agree": 3, "disagree": 0}, "on_each_pair's_order": {"agree": 3, "disagree": 0}}, "one-shot HSE06 against r²SCAN+rVV10": {"on_each_member's_sign": {"agree": 3, "disagree": 0}, "on_each_pair's_order": {"agree": 3, "disagree": 0}, "mean_difference": 1.21, "mean_absolute_difference_as_percent_of_the_mean_size": 27.2, "mean_absolute_difference_in_changes_between_members_as_percent_of_their_mean_size": 12.5}, "HSE06 against r²SCAN+rVV10": {"on_each_member's_sign": {"agree": 3, "disagree": 0}, "on_each_pair's_order": {"agree": 3, "disagree": 0}, "mean_difference": 1.1, "mean_absolute_difference_as_percent_of_the_mean_size": 24.7, "mean_absolute_difference_in_changes_between_members_as_percent_of_their_mean_size": 6.2}}}, {"quantity": "the crystal's ionisation energy through the film's faces, as their mean, in eV", "methods_and_checks": ["Single points, in VASP unless another code is named, on r²SCAN+rVV10 structures that the learned potential PET-MAD searched, at 0 K with static nuclei. One-shot HSE06 is HSE06's energy and levels on r²SCAN+rVV10's orbitals, without self-consistency. The crystals' ionisation energies in HSE06, one-shot or self-consistent, against 9 from photoemission on oxides and GaN: 7% off on average (our mark is 10%), and 3 are too large in size; the changes between them are 71% off (mark 50%), and 24 of 27 go the right way. This missed our marks. A search with twice the effort, from another seed, found a lower form, by over 0.02 J/m², in 0 of 40 bare films that keep their phase. The largest gain was 0.00 J/m², or 0% of their mean surface energy. The records give the forms so found, but a film with no such start may have missed as much. One-shot gaps are wider than self-consistent ones by 10% in TiO2, 32% in CeO2, and within 5% of them in our other compounds that had both."], "members": [{"member": "HfO2", "r²SCAN+rVV10": 8.06, "one-shot HSE06": 8.8, "HSE06": 8.81}, {"member": "ZrO2", "r²SCAN+rVV10": 7.91, "one-shot HSE06": 8.64, "HSE06": 8.65}, {"member": "Hf0.5Zr0.5O2", "r²SCAN+rVV10": 7.98, "one-shot HSE06": 8.71, "HSE06": 8.72}], "agreement": {"margin": 0.05, "all methods": {"on_each_member's_sign": {"agree": 3, "disagree": 0}, "on_each_pair's_order": {"agree": 3, "disagree": 0}}, "one-shot HSE06 against r²SCAN+rVV10": {"on_each_member's_sign": {"agree": 3, "disagree": 0}, "on_each_pair's_order": {"agree": 3, "disagree": 0}, "mean_difference": 0.733, "mean_absolute_difference_as_percent_of_the_mean_size": 9.2, "mean_absolute_difference_in_changes_between_members_as_percent_of_their_mean_size": 6.7}, "HSE06 against r²SCAN+rVV10": {"on_each_member's_sign": {"agree": 3, "disagree": 0}, "on_each_pair's_order": {"agree": 3, "disagree": 0}, "mean_difference": 0.743, "mean_absolute_difference_as_percent_of_the_mean_size": 9.3, "mean_absolute_difference_in_changes_between_members_as_percent_of_their_mean_size": 6.7}}}, {"quantity": "the mean surface stress, in N/m", "methods_and_checks": ["Single points, in VASP unless another code is named, on r²SCAN+rVV10 structures that the learned potential PET-MAD searched, at 0 K with static nuclei. One-shot HSE06 is HSE06's energy and levels on r²SCAN+rVV10's orbitals, without self-consistency. It hasn't been checked against measurements. A search with twice the effort, from another seed, found a lower form, by over 0.02 J/m², in 0 of 40 bare films that keep their phase. The largest gain was 0.00 J/m², or 0% of their mean surface energy. The records give the forms so found, but a film with no such start may have missed as much."], "members": [{"member": "HfO2", "r²SCAN+rVV10": 0.95}, {"member": "ZrO2", "r²SCAN+rVV10": 0.92}, {"member": "Hf0.5Zr0.5O2", "r²SCAN+rVV10": 0.91}]}]}